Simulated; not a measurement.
{"material": "amorphous P₅Se₅₁S₄₄", "nominal_atomic_percent": {"P": 5.0, "S": 44.0, "Se": 51.0}, "how_its_cells_were_made": "A learned potential (a NEP) cooled 6 melts of about 100 atoms (starting temperature 1200 K) at 0.7 K/ps, under 0.3 GPa, and another, PET-MAD, annealed them. VASP, in r²SCAN+rVV10 without spin, then relaxed each glass's atoms and volume at 0 K. The melts were cooled under a load, which was chosen to bring six trial glasses near their measured densities. So fast a quench leaves more disorder than a real glass has, and the composition may really crystallise or unmix.", "cell": "Number 6 of 6. One cell's values scatter about the glass's.", "atoms_in_the_cell": {"P": 6, "S": 44, "Se": 51}, "structure": {"method": "A learned potential's quench, last relaxed in r²SCAN+rVV10 by our DFT code.", "cubic_cell_side_angstrom": 14.221, "positions_angstrom": {"P": [[14.06, 4.31, 11.53], [10.02, 6.93, 6.4], [13.05, 9.07, 12.9], [6.67, 6.94, 6.06], [10.06, 0.95, 10.83], [11.91, 0.07, 13.36]], "S": [[9.45, 3.95, 9.91], [1.45, 11.82, 9.42], [3.84, 1.59, 9.17], [11.03, 5.03, 6.34], [7.23, 5.67, 4.45], [7.38, 4.19, 0.46], [10.88, 1.41, 4.03], [3.15, 8.42, 13.15], [5.89, 11.98, 6.69], [6.91, 7.24, 10.57], [2.45, 11.81, 3.13], [12.8, 5.26, 12.95], [11.24, 6.09, 11.91], [8.86, 9.59, 2.89], [0.33, 2.35, 6.63], [5.22, 2.24, 4.27], [0.2, 7.36, 6.79], [0.96, 13.8, 9.43], [13.79, 9.6, 7.02], [4.16, 11.44, 12.07], [6.37, 8.8, 5.65], [0.87, 10.54, 5.98], [9.29, 11.58, 7.73], [13.07, 2.63, 10.73], [1.98, 7.55, 5.96], [12.14, 8.83, 2.72], [14.08, 5.5, 9.77], [7.5, 0.29, 8.67], [10.63, 13.42, 11.91], [2.98, 9.87, 11.66], [6.21, 6.81, 12.46], [7.68, 10.69, 10.79], [0.89, 0.42, 6.2], [10.04, 8.79, 9.55], [10.41, 6.04, 1.81], [6.26, 13.78, 5.85], [1.53, 4.01, 12.41], [8.2, 6.38, 7.42], [0.82, 7.17, 10.5], [5.22, 2.6, 12.49], [7.92, 0.39, 10.6], [10.63, 1.42, 0.16], [14.2, 2.48, 1.92], [11.23, 10.1, 12.77]], "Se": [[2.87, 3.57, 8.84], [11.07, 0.1, 8.96], [7.32, 2.54, 13.19], [5.28, 10.31, 1.32], [9.58, 4.59, 12.04], [13.7, 11.89, 0.93], [8.21, 3.17, 2.26], [1.45, 0.85, 2.49], [0.6, 10.66, 2.58], [6.17, 9.25, 10.0], [3.55, 7.71, 7.64], [11.2, 7.35, 8.34], [7.02, 2.52, 7.87], [2.53, 0.61, 10.63], [2.85, 11.37, 7.79], [13.6, 1.17, 12.38], [10.78, 10.43, 2.05], [2.21, 3.53, 6.59], [1.59, 5.31, 3.57], [11.95, 12.67, 5.99], [4.92, 5.9, 7.21], [9.49, 1.53, 5.73], [2.82, 12.6, 13.54], [11.45, 4.35, 2.79], [9.35, 10.07, 6.22], [9.47, 8.7, 13.16], [7.18, 3.77, 9.73], [2.8, 6.93, 2.42], [6.74, 12.11, 1.73], [13.58, 8.82, 10.63], [4.03, 10.31, 3.3], [5.01, 12.18, 8.71], [7.88, 10.4, 12.96], [4.39, 0.31, 4.71], [12.46, 5.32, 4.66], [9.59, 13.98, 1.21], [0.13, 14.13, 4.19], [6.79, 1.45, 2.76], [7.84, 11.36, 3.67], [4.75, 5.8, 1.69], [10.96, 13.61, 3.14], [11.09, 1.88, 7.44], [6.58, 6.83, 2.68], [4.37, 13.94, 0.44], [14.17, 11.08, 12.97], [12.09, 7.3, 1.15], [3.94, 1.97, 14.17], [1.09, 4.24, 1.44], [11.67, 10.57, 5.37], [4.01, 6.6, 12.25], [10.81, 10.81, 9.21]]}}, "density": {"method": "The volume that VASP's r²SCAN+rVV10 gave after the learned potential's quench.", "known_error": "It was about 4% under the measured density in 32 chalcogenide glasses and films.", "g_per_cm3": 3.25}, "thermal_conductivity": {"method": "Calculated by the harmonic theory of Allen and Feldman, in r²SCAN+rVV10 without spin, by our plane-wave PAW DFT code. That relaxed the cell's atoms again at its volume, to 0.003 eV/Å, and found its force constants by perturbation theory, at 300 eV and Γ. They were interpolated to 4×4×4 wavevectors, with the long-ranged forces of the Born charges. A mode's diffusivity sums its couplings to the others by the heat flux, and we gave that sum's delta function a Gaussian's standard deviation of 0.45 meV, which is four spacings of the lower half of the modes. The modes have Bose–Einstein statistics, and the structure is frozen at every temperature. Anharmonicity, the long free paths of sound waves, any electrons' heat and a film's interfaces are left out.", "known_error": "It usually reads low, and it failed its check on changes. For about 35 chalcogenide glasses and films at room temperature, it gave a median of about 0.75 of the measured value, and 0.6 to 1.15 for eight in ten. Most bulk selenides read about 0.7, as did Ge₂Sb₂Te₅, the best-measured film, while one laboratory's films and two Te-rich glasses mostly read high. It followed the changes among bulk Ge–Ga–Se glasses, but among like tellurides it did worse than assuming none. Other temperatures are unchecked, and many such glasses soften or crystallise below 600 K.", "cautions": ["Some of these results are doubtful; see the notes after them."], "at_300_k_w_per_m_k": 0.134, "along_x_y_and_z_at_300_k_w_per_m_k": [0.144, 0.121, 0.136], "by_temperature_w_per_m_k": {"100 K": 0.124, "150 K": 0.13, "200 K": 0.132, "250 K": 0.133, "300 K": 0.134, "400 K": 0.134, "500 K": 0.135, "600 K": 0.135}, "notes_on_the_results": {"cautions": ["In this cell, some interpolated modes away from Γ are imaginary, and are left out."]}}, "dielectric_response": {"method": "Perturbation theory in r²SCAN+rVV10 by our DFT code, on one shifted k-point, with the ions' part from the harmonic modes at Γ. One soft mode can dominate that part in a cell.", "known_error": "These weren't checked against measurements, and defect levels in a quenched cell's gap can inflate them. In 99 chalcogenide cells the electronic constant was a median 6% above that of a method in VASP, and the static one 9%.", "electronic_dielectric_constant": 6.72, "static_dielectric_constant": 8.07, "mean_born_charges_e": {"P": 1.67, "S": -0.36, "Se": 0.11}}, "run_times": ["r²SCAN+rVV10 relaxation, perturbation theory with a field and Allen–Feldman sums in our DFT code (101 atoms): 717 s on 16 vCPUs (AMD EPYC)."]}